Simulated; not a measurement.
{"formula": "PmYNb2O8", "space_group": "I-4", "property": "effective masses", "method": {"name": "r²SCAN without spin–orbit coupling or phonons, as the bare bands' conductivity masses, averaged over each edge's carriers at 300 K", "program": "Our DFT code and BoltzTraP2 26.3.1"}, "notes": ["A carrier's mass is the harmonic mean over directions.", "The distance to the next band is the least at one k-point, among the states within 0.1 eV of the edge.", "Real 4f levels, which are left out, can lie within the gap, and then take the place of a band edge.", "Coordinates of k are in the reciprocal axes of the conventional cell.", "The remaining notes are on the crystal's structure and ground state.", "Pm is calculated as trivalent, with its 4f electrons held in the core, so their moment and levels are left out. Its PAW file is pslibrary's, regenerated with an added f projector that was set by agreement with VASP.", "The gap in r²SCAN is usually too narrow, but the 4f levels that are left out, above all Pr's and Tb's, can really lie inside a wide gap, and make the real one narrower still."], "caution": "Some of these results are doubtful; see the notes after them.", "structure": {"cell": {"a": 5.253, "c": 11.152}, "sites": [["Pm", "2a", 0, 0, 0], ["Y", "2c", 0, 0.5, 0.25], ["Nb", "2b", 0, 0, 0.5], ["Nb", "2d", 0, 0.5, 0.75], ["O", "8g", 0.1682, 0.249, 0.4099], ["O", "8g", 0.177, 0.7477, 0.837]], "relaxed_in": "r²SCAN", "starting_structure": "a calculated one from the Alexandria database"}, "values": {"electron_mass_mₑ": 3.3, "electron_masses_by_direction_mₑ": {"in the ab plane": 2.3, "along c": 30}, "electron_density_of_states_mass_mₑ": 9.1, "effective_density_of_conduction_states_at_300_K_per_cm3": 6.9e+20, "conduction_bottom_at": "near k = (0.55, 0.42, 0.04)", "distance_to_the_next_conduction_band_eV": 0.04, "hole_mass_mₑ": 2.9, "hole_masses_by_direction_mₑ": {"in the ab plane": 2.4, "along c": 5.3}, "hole_density_of_states_mass_mₑ": 6.1, "effective_density_of_valence_states_at_300_K_per_cm3": 3.8e+20, "valence_top_at": "zone-boundary point k = (0, 0, 1)", "distance_to_the_next_valence_band_eV": 0.0}, "ground_state": {"method": "r²SCAN", "program": "our DFT code", "energy_above_hull_meV_per_atom": 6, "magnetic_order_without_4f_moments": "none"}, "notes_on_the_results": {"notes": ["Two bands meet at the valence top, to within 5 meV."], "on_the_method": {"known_error": "We have no test on bands as narrow as its electrons', whose masses depend strongly on the functional, and whose real carriers often hop as small polarons."}}, "run_times": {"this_property": ["Our DFT code, r²SCAN single point with band energies, 2 runs (12 atoms, 75 k-points): 9 s (bands at 1 k-point) and 24 s (bands at 67 k-points) on 4 vCPUs (Intel Xeon).", "Our DFT code, r²SCAN single point with band energies, 4 runs (12 atoms, 75 k-points): from 22 s (bands at 261 k-points) to 28 s (bands at 320 k-points) on 16 vCPUs (Intel Xeon), summing to 99 s.", "BoltzTraP2, band interpolation and Boltzmann transport (12 atoms, 6 bands, 588 irreducible k-points): 9 s on 4 vCPUs (AMD EPYC).", "Together these used 29 vCPU-minutes."]}}